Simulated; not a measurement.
{"step": "NH3* + Cl* → NH2* + HCl*", "covered_by": "Cl*, 4 in the cell, or 4.0 a nm²", "face": "Rh(111)", "about": "Part of a network of reactions for the thermal atomic layer deposition of Rh on itself. The slab was cut from the crystal at rev-vdW-DF2's lattice (a = 3.811 Å), and is 6.6 Å thick, with its lowest 50% of atoms held. In rev-vdW-DF2's tests of this slab with Cl, CO and an adatom, a finer k-mesh than the energies' moved an energy of adsorption by up to 0.01 eV (0.6%), a wider cell (where the site was the same) by 0.04 eV (2.1%), and more held layers by 0.06 eV (3.0%), where the percentages are of those energies' mean size. The clean slab has no moment in rev-vdW-DF2, but r²SCAN+rVV10 has a magnetic state that is 3 meV an atom lower, which isn't used.", "method": "Plane-wave PAW DFT in our DFT code. rev-vdW-DF2 made the structures and vibrations, from starts that learned potentials proposed, and r²SCAN+rVV10, optB88-vdW and RPBE are single points on those structures. optB88-vdW is close kin to rev-vdW-DF2, so their agreement shows little. RPBE has no dispersion, so it binds large fragments too weakly, to the slab and to each other. A star marks what is adsorbed. Energies are electronic, with no zero-point energy unless they say so. PET-MAD ran with D3 dispersion. The slab is Rh64, with its lowest 32 atoms held, in a cell of 1.01 nm² by 22.5 Å, with a dipole correction. Its k-mesh is 2×2 shifted for structures and 3×3 shifted for energies, which are extrapolated from a Gaussian smearing of 0.2 eV. Each energy had a search for lower electronic states. rev-vdW-DF2's also tested for a magnet, and the other methods have spin only where it found one. In a bond or a structure the slab's atoms are marked (s) and the layer's (l), and z is from the slab's highest atom under the layer alone. Atoms count as bonded within 1.22 times the sum of their covalent radii plus 0.1 Å, and hollows of different stacking aren't told apart. Wavenumbers are with the slab held still, so by the reduced mass the stretch of a bond to one of its atoms is too low, by up to about half where that atom is much the lighter. The layer is held still too, so the stretch of a heavy atom's bond to one of its light atoms can be several times too low. The layer's copies are spectators, and whatever the equation names is added to them. Every structure has that same count, which stay whole on the slab but are arranged anew, and its energy is taken against the layer alone, as its own search arranged it, which needn't be the lowest way. What is added can squeeze the spectators into the rest of a small cell, which can cost more than on a wide face at this coverage. Only a metal atom that is added, bare or in a complex, may bond to spectators, and not if one of its ligands is their like. Any other bond to one counts as another species, and so as another step. Whether such a layer would form, or last at a process's temperature, isn't tested here. Each reactant and product is at its lowest found, in a cell of its own with the whole layer.", "the_layer_alone_in_rev-vdW-DF2": {"copies_by_their_bonds": {"Cl to 3 Rh": 4}}, "search": "The learned potential PET-MAD began 36 scans and 80 guesses with the bonds half made, tried tops in 80 further arrangements of the spectators, and refined the lowest. DFT tried 2 of its lowest paths, and a lower one may exist. Moves between sites, of the spectators too, are taken to be faster than the step.", "known_errors": ["Against 15 barriers of small molecules on Ru, Rh, Ir and NiAl, derived from measurements (three are those of functionals that match molecular beams, one of them RPBE), the mean absolute error was 0.41 eV (46% of the mean size) in rev-vdW-DF2, 0.50 (55%) in r²SCAN+rVV10, 0.35 (39%) in optB88-vdW and 0.16 (18%) in RPBE. On average rev-vdW-DF2 put the 7 from the gas 0.56 eV (77%) too low, the 5 splittings on the surface 0.29 eV (31%) too low and the 3 recombinations 0.28 eV (22%) too high. In rev-vdW-DF2, 29 differences between them of over 0.2 eV (0.87 on average) were 58% off, and 86% had the right sign. So rev-vdW-DF2 missed our pass mark (0.2 eV and 25%, with differences under 50% off and 85% right in sign). RPBE met it. Trends between faces are barely tested. No measured case had a halogen, a precursor or a large ligand, or was on Mo or a silicide.", "That check is of clean faces. Among spectators only two values were checked, water's binding among O on Ru and CO's barrier to burning among O on Rh (with 0.44 of a layer, against the measured 0.5), and the mean absolute error was 0.18 eV (20% of the mean size) in rev-vdW-DF2, 0.33 (37%) in r²SCAN+rVV10, 0.18 (21%) in optB88-vdW and 0.27 (30%) in RPBE. These are too few for a pass.", "A lower arrangement may exist. A fragment that is no step's reactant has seldom had such a start.", "Of 161 random states and tops on covered faces, a search twice as long from another seed found one lower by over 0.1 eV for 29 (18%), by 1.12 eV at most, and only a higher one for 25. It found one for 1 of the 2 that had none.", "In 14 random cases with no spin in the narrower cells, VASP's r²SCAN+rVV10 gave the saddles' heights over their two ends within 0.008 eV of this program's on average (1.0% of their mean size), and 0.04 eV at worst."], "outcome": "On the lowest proposed path DFT couldn't converge this step's saddle, so the barrier is only an estimate, which may be too high or too low. The top is no stationary point: DFT relaxed it with its reacting coordinates held where PET-MAD's path was highest, and with springs on any other bond within the adsorbate that was about to part. ", "reaction_energy_eV": {"covered": {"rev-vdW-DF2": 1.46, "r²SCAN+rVV10": 1.58, "optB88-vdW": 1.46, "RPBE": 1.42, "range": "0.16 eV, 11% of their mean size (0.12 eV without RPBE)", "signs": "agree"}, "clean": {"rev-vdW-DF2": 1.65, "r²SCAN+rVV10": 1.78, "optB88-vdW": 1.62, "RPBE": 1.58}}, "in_rev-vdW-DF2": {"apart": {"NH3*": "N to 1 Rh", "Cl*": "Cl to 3 Rh", "HCl*": "Cl to 1 Rh", "NH2*": "N to 2 Rh"}, "at_the_top": {"bonds_to_the_slab_Å": {"N1–Rh(s)": [2.16, 2.17], "Cl5–Rh(s)": [2.52]}, "own_bonds_Å": {"N1–H2": 1.03, "N1–H3": 1.03, "H4–Cl5": 1.4}, "bader_charge_e": -0.28, "bader_charges_e": {"N1": -1.04, "H2": 0.38, "H3": 0.38, "H4": 0.36, "Cl5": -0.35}, "work_function_eV": {"the_layer_alone": 5.21, "with_it": 4.91}, "wavenumbers_cm-1": "229i 96 116 160 198 334 504 568 667 810 913 1464 1529 3297 3397", "to_the_nearest_spectators_Å": ["H2–Cl(l) 2.82", "Cl5–Cl(l) 3.42", "Cl5–Cl(l) 3.77"], "structure_Å": "N1 0.00 0.00 1.74; H2 -0.76 -0.35 2.34; H3 0.50 0.74 2.24; H4 1.38 -0.88 2.19; Cl5 2.66 -1.33 2.50; Rh(s) 0.48 -1.20 0.01; Rh(s) -0.81 1.08 0.05; Rh(s) 3.20 -1.25 0.03; Cl(l) -3.54 -0.44 1.92; Cl(l) 3.24 1.99 1.90; Cl(l) 0.50 -4.35 1.85"}}, "doubts": ["Some of these results are doubtful; see the notes after them."], "notes_on_the_results": {"doubts": ["In rev-vdW-DF2 1 of 5 starts of HCl* didn't stay as they were. The lowest of those became Cl* + H*, 0.71 eV below the given state, which may be short-lived."]}, "run_times": ["a search for a fragment's layers with the learned potential PET-MAD (80 atoms): 1,320 s on 16 vCPUs (AMD EPYC).", "anneals by molecular dynamics, and relaxations with a learned potential, and not DFT (68 atoms): 90 s on one shared H100.", "relaxations with a learned potential, and not DFT (68 atoms): 1 s on one shared H100.", "rev-vdW-DF2 relaxation of a slab in our DFT code, 4 runs (68 atoms): 31 to 46 s each on 16 vCPUs (AMD EPYC).", "rev-vdW-DF2 single point on a slab in our DFT code, with a search for lower electronic states, 3 runs (68 to 73 atoms): 21 to 289 s each on 16 vCPUs (AMD EPYC).", "a search for a fragment's poses with the learned potential PET-MAD (68 atoms): 59 s on 16 vCPUs (AMD EPYC).", "a search for a step's saddles with the learned potential PET-MAD, 2 runs (69 to 73 atoms): 2,848 to 4,304 s each on 16 vCPUs (AMD EPYC, Intel Xeon).", "a search for a fragment's poses among spectators with the learned potential PET-MAD (72 atoms): 297 s on 16 vCPUs (Intel Xeon).", "rev-vdW-DF2 search for a saddle and its ends in our DFT code, with the learned potential PET-MAD choosing the steps (73 atoms): 1,321 s on 16 vCPUs (AMD EPYC).", "r²SCAN+rVV10 single point on a slab in our DFT code, with a search for lower electronic states, 2 runs (68 to 73 atoms): 103 to 208 s each on 16 vCPUs (AMD EPYC, Intel Xeon).", "optB88-vdW single point on a slab in our DFT code, with a search for lower electronic states, 2 runs (68 to 73 atoms): 36 to 46 s each on 16 vCPUs (AMD EPYC).", "RPBE single point on a slab in our DFT code, with a search for lower electronic states, 2 runs (68 to 73 atoms): 30 to 92 s each on 16 vCPUs (AMD EPYC, Intel Xeon).", "rev-vdW-DF2 force constants of an adsorbate by finite differences in our DFT code (73 atoms): 452 s on 16 vCPUs (AMD EPYC)."]}